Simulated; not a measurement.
{"what": "The passage of one Na atom through monolayer 1H-WS₂ with O in place of one S of the upper face.", "series": ["Metals through monolayer 1H-WS₂ with O in place of one S of the upper face (the metal changes)", "Na through openings in monolayer 1H-WS₂ (the opening changes)", "Na through sheets with O in place of one chalcogen of the upper face (the sheet changes)"], "method": "Plane-wave PAW DFT in our DFT code, with a smooth cutoff about 540 eV, Gaussian smearing of 0.01 eV, a dipole correction and a search for lower electronic states at each minimum and top. Structures, and every value that names no other method, are from r²SCAN+rVV10 on Γ alone, at its own lattice constant. The values of HSE06+rVV10, rev-vdW-DF2, RPBE are single points at those structures, and not their own minima or saddles. HSE06's rVV10 has our DFT code's own fitted damping. RPBE has no dispersion. Each value under energies includes the change that r²SCAN+rVV10 gave on a Γ-centred 3×3 k-mesh. The periodic cell is neutral, with one guest, and the sheet free-standing, with no substrate, metal film or field. Energies are static, with no zero-point or thermal terms, and with collinear spin and no spin–orbit coupling.", "search": "The learned potential PET-MAD-S 1.6 proposed the structures: it dropped the atom on up to ten spots of each face (or of one, where they're alike) and put it at 16 random places in the sheet, all within 2.4 Å of the defect's middle, and relaxed 13 ways through, of which 3 had their minima relaxed in DFT. The minima and tops given here were then relaxed in r²SCAN+rVV10, with every atom free and the cell fixed, the tops by a climbing elastic band. The atom was also dropped into the widest channel in r²SCAN+rVV10 itself. The path is the lowest over all those hops, which may be joined through copies by symmetry. Hops that looked far lower than the highest weren't climbed. No path was tried on which the atom stays behind in place of one of the sheet's, so a lower route may exist. The landings and the path were chosen on the coarser k-mesh. In choosing the deepest minimum, one more within 0.15 eV of the lowest was also compared on the finer one.", "lab_check": "The barriers are unchecked, as we found no measured one for a metal's passage through a known opening. Against related measurements, mostly on supported sheets or bulk crystals, r²SCAN+rVV10 missed two of our marks. Taking a top under the free atom's energy plus 0.3 eV as passable, it gave 4 of 5 reported outcomes (3 of them inferred with DFT's help), but not the only one that was blocked, Au at bilayer silica. For K on graphene it gave a binding 46% (0.46 eV) stronger, and a height just over 7% lower, than those on graphite, against marks of 25% and 7%. It met our marks on 6 bond lengths in graphene's holes (1.2% off on average; 4 are EXAFS fits of N-doped carbon powders) and on adatoms' sites and magnetism (5 of 6 right, but not Co's site).", "known_errors": "The search can miss a lower path or minimum. A second one, with other random starts and twice the effort, moved 5 of 58 random cases' barriers by over 0.1 eV: one down by 0.4 eV (53%), and four up by 8 to 14%. Another learned potential led DFT to a barrier over 0.1 eV lower in 2 of 27 (by 4 to 5%), and to such a deeper minimum in 1 of 28 (by 7% of its binding). Cells about twice as large moved 10 barriers by 0.05 eV on average (1.5% of their mean, but 45% of the smallest), and their binding energies by up to 7%, though the cases that depend most on the k-mesh weren't among them. In 4 cases VASP, on the same structures, differed by up to 0.02 eV in the barrier (at most 8%) and up to 0.13 eV in the binding energy (29% of that one).", "definitions": "A minimum counts if the guest has pulled none of the sheet's atoms from its place and lies within 3.2 Å of the defect's axis, or else only where no other was found. A landing is the lowest such one that an atom dropped from that side relaxed into, which can lie within the sheet, or at which the proposed paths stopped at over 2.1 Å from the middle on that side, if the way from there has the same top. A barrier is the path's top over that landing, so it leaves out the energy to get away again afterwards. The binding energy is the free atom's and the empty sheet's, less that of the deepest minimum that counts, which needn't lie on the path. A height is over the sheet's middle plane, as that lies about the atom. The solid metal is bcc Na.", "empty_sheet": {"cell": "W27S53O1", "unstrained_lattice_constant_A": 3.17, "faces_are_alike": false, "widest_straight_channel_radius_to_the_nuclei_A": 1.78, "cell_moment_muB": {"r²SCAN+rVV10": 0.0, "HSE06+rVV10": 0.0, "rev-vdW-DF2": 0.0, "RPBE": 0.0}, "highest_filled_and_lowest_empty_level_from_the_upper_vacuum_eV": {"r²SCAN+rVV10": [-5.95, -4.04], "HSE06+rVV10": [-6.23, -3.89]}, "about": "This is the lowest form that was found from starts near the plain cut. One whose atoms have hopped to other sites could be lower.", "largest_move_as_the_opening_relaxed_A": 0.17}, "free_atom_moment_muB": {"r²SCAN+rVV10": 1.0, "HSE06+rVV10": 1.0, "rev-vdW-DF2": 1.0, "RPBE": 1.0}, "energies": {"barrier_from_above_eV": {"r²SCAN+rVV10": 8.43, "HSE06+rVV10": 8.32, "rev-vdW-DF2": 8.37, "RPBE": 8.53}, "barrier_from_below_eV": {"r²SCAN+rVV10": 8.05, "HSE06+rVV10": 7.95, "rev-vdW-DF2": 8.01, "RPBE": 8.22}, "binding_energy_eV": {"r²SCAN+rVV10": 1.42, "HSE06+rVV10": 1.33, "rev-vdW-DF2": 1.11, "RPBE": 0.72}, "top_over_the_free_atom_eV": {"r²SCAN+rVV10": 7.01, "HSE06+rVV10": 6.99, "rev-vdW-DF2": 7.25, "RPBE": 7.81}, "deepest_minimum_over_the_solid_metal_eV": {"r²SCAN+rVV10": -0.29}, "top_over_the_solid_metal_eV": {"r²SCAN+rVV10": 8.14}, "deepest_minimum_over_an_adatom_on_the_perfect_sheet_eV": {"r²SCAN+rVV10": -0.38, "HSE06+rVV10": -0.37, "rev-vdW-DF2": -0.36, "RPBE": -0.31}, "top_over_an_adatom_on_the_perfect_sheet_eV": {"r²SCAN+rVV10": 8.05, "HSE06+rVV10": 7.95, "rev-vdW-DF2": 8.01, "RPBE": 8.22}}, "agreement": {"barrier_from_above": "The 4 functionals span 0.21 eV (2% of r²SCAN+rVV10's value), and agree on the sign.", "binding_energy": "The 4 functionals span 0.70 eV (49% of r²SCAN+rVV10's value), and agree on the sign.", "top_over_the_free_atom": "The 4 functionals span 0.82 eV (12% of r²SCAN+rVV10's value), and agree on the sign."}, "rates": {"about": "log₁₀ of the passages a second of an atom at the upper landing, by Arrhenius's law with an assumed, and not calculated, attempt frequency of 10¹³ per second. It leaves out getting away on the far side, and the atom's leaving by easier ways.", "at_100_C": {"r²SCAN+rVV10": -100.9, "HSE06+rVV10": -99.4, "rev-vdW-DF2": -100.0, "RPBE": -102.2, "spread_in_decades": 2.8}, "at_400_C": {"r²SCAN+rVV10": -50.1, "HSE06+rVV10": -49.3, "rev-vdW-DF2": -49.7, "RPBE": -50.9, "spread_in_decades": 1.6}}, "landing_from_above": {"height_A": 3.14, "nearest_neighbours_A": {"O": [2.2], "S": [2.9]}, "guest_hirshfeld_moment_muB": 0.0, "guest_bader_charge_e": 0.92, "largest_move_of_a_sheet_atom_A": 0.02, "cell_moment_muB": {"r²SCAN+rVV10": 1.0, "HSE06+rVV10": 1.0, "rev-vdW-DF2": 1.0, "RPBE": 1.0}, "about_the_moments": "On the finer k-mesh r²SCAN+rVV10 gives the cell 0.56 μB, so these moments, and the splitting of any levels, come partly from the coarser one.", "highest_filled_and_lowest_empty_level_from_the_upper_vacuum_eV": {"r²SCAN+rVV10": [-3.47, -3.4], "HSE06+rVV10": [-3.52, -3.27]}}, "landing_from_below": {"height_A": -3.61, "nearest_neighbours_A": {"S": [2.75, 2.75, 2.77]}, "guest_hirshfeld_moment_muB": 0.0, "guest_bader_charge_e": 0.91, "largest_move_of_a_sheet_atom_A": 0.03, "cell_moment_muB": {"r²SCAN+rVV10": 1.0, "HSE06+rVV10": 1.0, "rev-vdW-DF2": 1.0, "RPBE": 1.0}, "about_the_moments": "On the finer k-mesh r²SCAN+rVV10 gives the cell 0.56 μB, so these moments, and the splitting of any levels, come partly from the coarser one.", "highest_filled_and_lowest_empty_level_from_the_upper_vacuum_eV": {"r²SCAN+rVV10": [-4.14, -4.07], "HSE06+rVV10": [-4.2, -3.93]}}, "top_of_the_path": {"height_A": -0.16, "nearest_neighbours_A": {"O": [2.02], "W": [2.3, 2.74, 2.77, 3.26, 3.36], "S": [2.39, 2.81, 2.81]}, "guest_hirshfeld_moment_muB": 0.01, "guest_bader_charge_e": 0.79, "sheet_bonds_opened": ["O–W from 2.06 to 4.03 Å", "S–W from 2.41 to 4.41 Å"], "sheet_bonds_made": ["S–W from 4.07 to 2.48 Å", "S–W from 4.02 to 2.50 Å"], "largest_move_of_a_sheet_atom_A": 1.66, "cell_moment_muB": {"r²SCAN+rVV10": 1.0, "HSE06+rVV10": 1.0, "rev-vdW-DF2": 1.0, "RPBE": 1.0}, "highest_filled_and_lowest_empty_level_from_the_upper_vacuum_eV": {"r²SCAN+rVV10": [-5.29, -4.93], "HSE06+rVV10": [-5.52, -4.78]}, "energy_of_bending_the_sheet_alone_eV": 7.59}, "path": {"about": "From above to below, in r²SCAN+rVV10, without the finer mesh. Energies count from the landing from above, and the images' include the smearing's entropy.", "steps": [{"minimum_eV": 0.0, "height_A": 3.14, "nearest_neighbours_A": {"O": [2.2], "S": [2.9]}}, {"hop": "climbed", "top_eV": 8.5, "images_height_A": [3.14, 2.9, 2.34, 1.09, -0.16, -1.47, -2.72, -3.42, -3.61], "images_eV": [0.0, 0.79, 5.18, 7.58, 8.5, 7.85, 6.13, 4.34, 0.38], "images_cell_moment_muB": [1.0, 1.0, 1.0, 1.0, 1.0, 1.0, 1.0, 1.0, 1.0]}, {"minimum_eV": 0.38, "height_A": -3.61, "nearest_neighbours_A": {"S": [2.75, 2.75, 2.77]}}], "crosses_this_far_from_the_axis_A": 1.1, "higher_paths_tops_eV": [9.09, 9.31]}, "structures": {"about": "Cartesian positions in Å, from r²SCAN+rVV10, of the guest and of 24 of the sheet's atoms about its way.", "cell": [[14.265, 8.236, 0.0], [-14.265, 8.236, 0.0], [0.0, 0.0, 17.0]], "empty": ["W 3.15 -1.82 -0.02", "W 1.52 0.88 -0.08", "S 3.10 0.01 1.53", "S 3.17 0.01 -1.59", "S -4.74 2.74 1.57", "S -4.76 2.75 -1.55", "W -1.52 0.88 -0.08", "O 0.00 0.00 1.01", "S 0.00 0.00 -1.73", "W -3.16 3.64 0.00", "S -1.55 2.68 1.53", "S -1.60 2.74 -1.59", "W 0.00 3.64 -0.02", "S 1.55 2.68 1.53", "S 1.60 2.74 -1.59", "W -3.15 -1.82 -0.02", "S -1.54 -2.68 1.53", "S -1.57 -2.75 -1.59", "W 0.00 -1.76 -0.08", "S 1.54 -2.68 1.53", "S 1.57 -2.75 -1.59", "W -4.74 0.92 0.00", "S -3.10 0.01 1.53", "S -3.17 0.01 -1.59"], "landing_from_above": ["Na -0.68 -0.37 3.07", "W 3.16 -1.82 -0.03", "W 1.54 0.89 -0.09", "S 3.10 0.01 1.53", "S 3.18 0.01 -1.59", "S -4.75 2.74 1.57", "S -4.76 2.75 -1.55", "W -1.53 0.89 -0.09", "O 0.01 0.00 1.01", "S 0.00 0.00 -1.72", "W -3.17 3.65 0.01", "S -1.55 2.68 1.53", "S -1.60 2.75 -1.59", "W 0.01 3.64 -0.03", "S 1.55 2.68 1.53", "S 1.60 2.75 -1.59", "W -3.16 -1.82 -0.03", "S -1.55 -2.69 1.53", "S -1.58 -2.76 -1.59", "W 0.00 -1.77 -0.09", "S 1.55 -2.68 1.53", "S 1.58 -2.76 -1.59", "W -4.75 0.92 0.01", "S -3.10 0.00 1.53", "S -3.18 0.01 -1.59"], "landing_from_below": ["Na -1.70 0.98 -3.67", "W 3.15 -1.82 -0.03", "W 1.54 0.89 -0.08", "S 3.10 0.01 1.53", "S 3.18 0.01 -1.59", "S -4.75 2.74 1.57", "S -4.77 2.75 -1.56", "W -1.52 0.88 -0.08", "O 0.01 0.00 0.98", "S 0.02 -0.01 -1.73", "W -3.18 3.65 0.00", "S -1.56 2.68 1.52", "S -1.60 2.76 -1.58", "W 0.02 3.65 -0.03", "S 1.56 2.68 1.53", "S 1.61 2.75 -1.59", "W -3.15 -1.84 -0.02", "S -1.54 -2.69 1.53", "S -1.58 -2.76 -1.59", "W 0.00 -1.78 -0.08", "S 1.54 -2.69 1.53", "S 1.58 -2.76 -1.59", "W -4.75 0.93 0.00", "S -3.10 0.01 1.52", "S -3.19 0.00 -1.58"], "top_of_the_path": ["Na -0.99 0.55 -0.22", "W 3.30 -1.90 -0.07", "W 1.78 0.70 -0.16", "S 3.27 -0.10 1.51", "S 3.41 -0.08 -1.67", "S -4.68 2.70 1.54", "S -4.68 2.70 -1.45", "W -2.96 1.70 0.06", "O 0.46 -0.24 0.93", "S 0.46 -0.25 -1.94", "W -3.14 4.14 0.04", "S -1.61 2.92 1.60", "S -1.65 2.94 -1.54", "W 0.01 3.75 0.00", "S 1.53 2.56 1.47", "S 1.56 2.68 -1.57", "W -3.18 -1.86 -0.01", "S -1.45 -2.62 1.49", "S -1.54 -2.71 -1.60", "W 0.22 -1.91 -0.16", "S 1.70 -2.77 1.51", "S 1.76 -2.89 -1.66", "W -5.17 0.65 0.04", "S -3.36 -0.06 1.61", "S -3.40 -0.03 -1.56"]}, "run_times": ["relaxation with r²SCAN+rVV10 in our DFT code (3 atoms): 5 s on 8 vCPUs (AMD EPYC).", "starting structures, relaxed by the learned potential PET-MAD-S 1.6 (81 atoms): 51 s on 4 vCPUs (AMD EPYC).", "r²SCAN+rVV10 relaxations in our DFT code, with searches for lower electronic states, 14 runs (81 to 82 atoms): 87 to 1,925 s each on 16 vCPUs (AMD EPYC, AMD EPYC 9755, Intel Xeon, Intel Xeon 6975P-C).", "a search for resting places and paths, by the learned potential PET-MAD-S 1.6 (82 atoms): 877 s on 8 vCPUs (Intel Xeon).", "r²SCAN+rVV10 climbing elastic band in our DFT code, with a search for lower electronic states at its top, 3 runs (82 atoms): 1,587 to 1,852 s each on 16 vCPUs (AMD EPYC).", "single points in our DFT code, with searches for lower electronic states, by r²SCAN+rVV10, rev-vdW-DF2, RPBE, 6 runs (1 to 82 atoms): 58 to 3,718 s each on 16 vCPUs (AMD EPYC, AMD EPYC 9755, Intel Xeon).", "HSE06+rVV10 single point in our DFT code, started from r²SCAN+rVV10's, with searches for lower electronic states, 3 runs (82 atoms): 1,476 to 8,982 s each on 16 vCPUs (AMD EPYC, AMD EPYC 9755).", "single points in our DFT code, with searches for lower electronic states, by r²SCAN+rVV10 (81 atoms): 172 s on 16 vCPUs (AMD EPYC).", "HSE06+rVV10 single point in our DFT code, started from r²SCAN+rVV10's, with searches for lower electronic states, 2 runs (1 to 81 atoms): 13 to 33 s each on one H200.", "r²SCAN+rVV10 relaxation of the solid metal in our DFT code (1 atoms): 17 s on 8 vCPUs (AMD EPYC)."]}